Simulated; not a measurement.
{"formula": "Sm3TiSb5", "space_group": "P6_3/mcm", "property": "electric field gradients and quadrupole couplings", "method": {"name": "r²SCAN+rVV10", "program": "our DFT code", "known_error": "In our tests on 74 crystals, 83 quadrupole couplings of various elements lay typically 10% from the measured ones, and within 25% four times in five, though small ones can be far off."}, "notes": ["The gradients are for atoms at rest. Vzz is the tensor's principal value of largest size. A coupling is the size of eQVzz/h, for the isotope's tabulated quadrupole moment Q (Stone, IAEA, INDC(NDS)-0833, 2021). A site's number counts its element's sites in the structure's order.", "Spin–orbit coupling is left out, which can move the gradients at and beside Sb. In our tests it moved some heavy elements' by next to nothing, and Bi's in Bi₂Se₃ by over half.", "In our tests on five metals of lanthanides with 4f in the core, each relaxed in both codes, our DFT code's and VASP's gradients at atoms other than the lanthanide and Pt differed by up to a quarter, and small ones and their asymmetries by more.", "Any hyperfine field from the 4f moments of Sm is left out.", "The remaining notes are on the crystal's structure and ground state.", "Sm is calculated as trivalent, with its 4f electrons held in the core, so their moment and levels are left out. Its PAW file is pslibrary's, regenerated with an added f projector that was set by agreement with VASP.", "The ground state's values with spin–orbit coupling are our DFT code's without it, plus the changes that VASP finds in r²SCAN, since our DFT code can't add it with our PAW files that hold 4f electrons in the core."], "caution": "Some of these results are doubtful; see the notes after them.", "values": {"sites": {"Sm": {"Vzz_1e21_V_per_m2": null}, "Ti": {"Vzz_1e21_V_per_m2": -4.26, "asymmetry": 0.0, "isotope": "49Ti", "quadrupole_coupling_size_MHz": 25.4, "highest_NQR_line_MHz": 5.45}, "Sb1": {"Vzz_1e21_V_per_m2": 29.4, "asymmetry": 0.0, "Vzz_axis": "along c (towards a neighbouring Sb)", "isotope": "121Sb", "quadrupole_coupling_size_MHz": 386, "highest_NQR_line_MHz": 116}, "Sb2": {"Vzz_1e21_V_per_m2": 7.87, "asymmetry": 0.34, "Vzz_axis": "along c", "isotope": "121Sb", "quadrupole_coupling_size_MHz": 103, "highest_NQR_line_MHz": 30.3}}}, "structure": {"cell": {"a": 9.327, "c": 6.162}, "sites": [["Sm", "6g", 0.3821, 0, 0.25], ["Ti", "2b", 0, 0, 0], ["Sb", "4d", "1/3", "2/3", 0], ["Sb", "6g", 0.7447, 0, 0.25]], "relaxed_in": "r²SCAN+rVV10", "starting_structure": "a measured one from the Crystallography Open Database"}, "ground_state": {"method": "r²SCAN+rVV10", "program": "our DFT code", "energy_above_hull_meV_per_atom": 44, "magnetic_order_without_4f_moments": "none"}, "notes_on_the_results": {"notes": ["In 10²¹ V/m², Vzz comes out as +1.91 (asymmetry 0.37) at Sm. That isn't given as a value, since the 4f electrons are frozen as a round shell, which leaves out their own gradient.", "By Löwdin's projections, Sb1's p orbital along the axis of Vzz holds 0.98 electrons, and the two across it 1.30 each on average; Sb2's p orbital along the axis of Vzz holds 1.21 electrons, and the two across it 1.26 each on average. These counts move charge from anions to cations, so they compare only between sites with like neighbours, and to about 0.03 electron. In our tests such counts followed large changes of a gradient, but not always those of about 10%.", "At Ti, a coarser mesh of k-points may change the gradient by up to a quarter, or by 0.04 × 10²¹ V/m² where it is small."]}, "run_times": {"this_property": ["Our DFT code, r²SCAN+rVV10 single point with electric field gradients, 2 runs (18 atoms): 21 s (216 k-points) and 23 s (539 k-points) on 16 vCPUs (AMD EPYC).", "Our DFT code, r²SCAN+rVV10 single point (18 atoms, 216 k-points): 29 s on 16 vCPUs (AMD EPYC).", "Together these used 19 vCPU-minutes."]}}